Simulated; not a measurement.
{"material": "amorphous SiO₂/largely crystalline HfO₂ with an oxide layer of 50% Lu and 50% Yb", "family": "dipole layers between amorphous silica and largely crystalline hafnia", "design": {"dopant": "Lu", "codopant": "Yb", "share": 50}, "added_cations_1e14_per_cm2": {"Lu": 3.63, "Yb": 3.63}, "method": "Learned potentials made this structure. NEP89 quenched the two films, and PET-MAD relaxed them, and then, with every mass set to 25 u, melted the middle of the stack at 5000 K, held it at 3200 K for 4.5 ps, cooled it to 1400 K in 9 ps and then to 100 K, and relaxed it. r²SCAN in VASP at 420 eV (PAW, Γ point, dipole correction) then relaxed it for up to 12 steps, towards 0.12 eV/Å. Atoms tagged 0 stayed where the potentials put them, and those tagged 2 moved as one body. A threshold shift is the vacuum step of a blank, which is the same stack with a layer of HfO₂, less this stack's. The learned potential is poor for open 4f shells, so it melted Lu in place of Yb, and only the DFT relaxation tells the two apart. There Yb is trivalent, with its 4f electrons held in the core, so their levels are left out of the gap. Our DFT code has no PAW file of Eu, Gd or Yb with 4f in the core, so VASP calculated these cells. The undoped ones are our DFT code's.", "check_against_measurements": "This method missed its check: for six elements, differences between mean shifts were 0.32 V off, where 0.25 was allowed and predicting no change gives 0.44. That supports a large change's direction, and not its size. The other quantities are unchecked. No measured shift was compared for Lu. No measured shift was compared for Yb.", "limits": "There is no silicon channel, gate metal or fixed charge, and the layer was put at the interface by hand. The potentials have no explicit long-range electrostatics. PET-MAD's energies favour large dipoles more than r²SCAN's do, so it probably exaggerates differences between layers. The slab's free faces can set its gap. The melt's height is fixed by an assumed volume for each oxide, which the added thickness mostly repeats.", "note": "This is one small glass. Its step scatters from glass to glass by 0.6 to 1.2 V, depending on the layer, so only the mean of many is a prediction. A state's shares are of its weight inside VASP's PAW spheres, and another division would give other shares.", "zero_of_the_shifts": "The blank only adds HfO₂ to HfO₂, which should shift nothing, yet its vacuum step lies 0.26 ± 0.05 V from that of the stack with no layer, for an unknown cause. So the zero of these shifts is unsure by about that much, and those from the blank were mostly more negative than the measured ones.", "threshold_shift_of_all_cells_V": {"mean": -0.288, "standard_error": 0.083, "cells": 128, "mean_from_the_stack_with_no_layer": -0.023}, "r2SCAN": {"vacuum_step_hafnia_less_silica_eV": -1.725, "slab_gap_eV": 3.998, "highest_filled_state_shares": {"Si": 0.02, "O": 0.96, "Hf": 0.0, "Lu": 0.01, "Yb": 0.01}, "lowest_empty_state_shares": {"Si": 0.0, "O": 0.15, "Hf": 0.85, "Lu": 0.0, "Yb": 0.0}, "threshold_shift_V": 0.031, "largest_force_left_eV_per_angstrom": 0.679, "dopants": {"Lu": {"effective_coordination_number": 5.41, "oxygen_bond_angstrom": 2.172, "share_of_its_oxygens_on_Si": 0.38, "share_of_its_oxygens_on_Hf": 0.67}, "Yb": {"effective_coordination_number": 5.1, "oxygen_bond_angstrom": 2.197, "share_of_its_oxygens_on_Si": 0.43, "share_of_its_oxygens_on_Hf": 0.76}}, "Si_O_Si_bridges": 41, "oxygens_on_one_Si": 14, "O_O_bonds": 0}, "structure_from_the_learned_potentials": {"cell_angstrom": [10.5, 10.5, 29.0], "elements": "Si O O O O O Si O O O O O Si Si O Si O O O Si O O O Si O Si Si Si O O Si Si O Si Si Si O O O Si Si O Si O O Si O O O O O Si O Si O O O O Si O Si O Si O O O O O O O O O O O O O O O Hf Hf O O O O O Hf Hf Hf Hf O O O O O O O Hf O Hf Hf O Hf O Hf Hf O O O O O Hf O O O O O O Hf O O O Hf O O Hf Hf O Hf O O Hf O Hf Hf O Hf O O O O O O Hf Hf O O O Lu Yb O Yb Lu Yb O O O O O Yb Lu O O O Lu", "tags": "11011111001111111000010010000111011000100000100000101010101000101110011111122212122121211121221121222221222111211212211212111112221221221112221111111111111111111111", "positions_angstrom": [[3.923, 1.641, 14.028], [2.284, 1.765, 13.867], [5.498, 1.942, 7.838], [8.493, 9.821, 14.052], [0.613, 10.334, 12.722], [3.519, 7.935, 9.995], [2.486, 6.796, 9.445], [2.346, 5.699, 10.626], [8.62, 5.064, 6.739], [3.021, 6.167, 8.045], [4.537, 1.799, 12.524], [9.859, 7.065, 11.317], [6.483, 9.179, 10.915], [9.776, 2.96, 11.399], [5.339, 8.354, 11.891], [0.738, 1.214, 13.467], [1.184, 0.22, 17.862], [2.45, 4.68, 5.836], [6.457, 4.384, 8.067], [3.416, 8.642, 6.3], [3.221, 0.674, 7.478], [8.286, 5.843, 9.333], [1.993, 8.897, 7.095], [6.089, 3.212, 7.016], [0.045, 1.176, 14.952], [8.752, 9.887, 7.361], [2.376, 6.126, 6.53], [6.188, 8.374, 7.85], [5.011, 3.895, 6.013], [3.873, 1.637, 9.961], [3.732, 8.532, 11.482], [4.476, 0.837, 11.231], [9.232, 0.253, 6.061], [9.052, 5.812, 10.806], [7.676, 4.086, 12.869], [0.744, 7.982, 7.622], [3.233, 3.182, 7.831], [9.786, 8.64, 7.533], [1.075, 7.534, 9.14], [7.53, 5.58, 7.854], [8.826, 3.444, 6.64], [0.48, 1.343, 7.678], [0.002, 1.269, 6.119], [3.533, 9.895, 5.269], [10.006, 4.458, 10.86], [3.462, 3.5, 6.232], [7.404, 2.807, 6.168], [4.726, 8.61, 7.233], [8.807, 0.345, 8.68], [3.287, 2.171, 5.325], [3.444, 10.112, 11.558], [3.953, 1.818, 8.38], [1.973, 5.391, 13.328], [2.821, 0.724, 5.872], [2.699, 7.69, 12.438], [9.991, 2.781, 5.712], [7.931, 5.509, 12.076], [9.069, 2.975, 8.182], [7.906, 8.922, 15.196], [6.768, 6.92, 7.432], [9.789, 1.638, 8.739], [0.836, 6.633, 6.692], [2.86, 5.97, 12.139], [7.237, 9.408, 7.187], [5.921, 0.217, 10.887], [10.18, 1.87, 10.276], [4.269, 2.954, 14.946], [3.229, 7.18, 5.618], [1.272, 0.677, 5.358], [0.184, 2.574, 12.707], [8.19, 2.923, 11.842], [6.224, 8.562, 9.441], [2.618, 5.576, 15.971], [8.818, 5.355, 20.098], [0.955, 2.067, 19.576], [9.944, 5.442, 23.682], [1.887, 5.448, 23.721], [7.456, 3.7, 21.913], [2.341, 1.862, 18.078], [0.739, 0.193, 23.302], [9.078, 3.558, 17.982], [9.982, 3.692, 21.724], [1.889, 8.942, 23.721], [2.488, 9.165, 15.757], [4.689, 5.454, 23.663], [7.733, 1.85, 18.401], [3.32, 8.947, 22.186], [10.183, 3.677, 19.699], [2.266, 5.672, 17.946], [6.537, 5.023, 16.367], [4.691, 1.953, 23.664], [9.088, 0.321, 18.045], [9.981, 7.194, 21.725], [4.73, 7.199, 21.704], [0.786, 5.332, 19.377], [3.319, 3.807, 18.092], [8.572, 5.45, 22.209], [6.603, 9.369, 16.071], [8.572, 1.95, 22.209], [0.74, 7.195, 23.303], [7.458, 7.202, 21.913], [5.98, 0.202, 23.296], [4.689, 8.951, 23.66], [10.425, 0.028, 19.549], [0.741, 3.694, 23.304], [2.201, 0.194, 21.903], [4.729, 3.697, 21.708], [4.613, 7.754, 14.851], [5.798, 5.69, 19.438], [0.6, 6.937, 17.428], [5.982, 3.701, 23.296], [3.368, 5.523, 20.046], [3.925, 0.434, 17.646], [7.129, 5.452, 23.726], [8.838, 2.025, 20.118], [2.204, 3.697, 21.906], [9.945, 8.95, 23.681], [4.707, 0.035, 19.48], [6.314, 3.225, 18.789], [1.891, 1.943, 23.721], [7.466, 2.176, 16.376], [5.982, 7.202, 23.293], [5.556, 8.688, 18.508], [0.725, 8.739, 19.597], [4.54, 7.275, 19.543], [10.074, 7.133, 19.454], [3.759, 1.903, 19.914], [3.321, 1.946, 22.189], [7.132, 1.953, 23.731], [7.454, 0.203, 21.914], [4.64, 3.9, 19.603], [7.129, 8.953, 23.727], [3.32, 5.449, 22.189], [6.315, 3.477, 15.335], [2.201, 7.197, 21.902], [8.572, 8.952, 22.207], [8.75, 8.87, 20.007], [1.298, 2.86, 16.685], [7.844, 7.323, 14.721], [4.728, 0.2, 21.708], [9.949, 1.944, 23.677], [9.98, 0.19, 21.722], [9.713, 6.712, 15.976], [4.467, 9.408, 16.103], [0.274, 7.825, 14.669], [4.413, 5.815, 12.35], [9.07, 8.826, 16.393], [2.435, 7.298, 14.733], [1.975, 3.951, 14.93], [7.887, 8.952, 11.523], [7.651, 9.08, 18.164], [9.684, 8.741, 12.608], [0.477, 9.836, 16.067], [4.495, 0.325, 14.728], [8.251, 3.591, 14.325], [3.438, 7.195, 17.925], [10.348, 4.885, 15.467], [8.575, 6.931, 17.938], [5.934, 6.69, 13.501], [9.589, 2.92, 15.914], [6.186, 4.377, 13.461], [3.582, 9.01, 20.142], [6.606, 0.396, 19.1], [7.445, 5.147, 18.329]]}, "structure_after_r2SCAN": {"cell_angstrom": [10.5, 10.5, 29.0], "elements": "Si O O O O O Si O O O O O Si Si O Si O O O Si O O O Si O Si Si Si O O Si Si O Si Si Si O O O Si Si O Si O O Si O O O O O Si O Si O O O O Si O Si O Si O O O O O O O O O O O O O O O Hf Hf O O O O O Hf Hf Hf Hf O O O O O O O Hf O Hf Hf O Hf O Hf Hf O O O O O Hf O O O O O O Hf O O O Hf O O Hf Hf O Hf O O Hf O Hf Hf O Hf O O O O O O Hf Hf O O O Lu Yb O Yb Lu Yb O O O O O Yb Lu O O O Lu", "tags": "11011111001111111000010010000111011000100000100000101010101000101110011111122212122121211121221121222221222111211212211212111112221221221112221111111111111111111111", "positions_angstrom": [[3.699, 1.478, 14.016], [2.063, 1.618, 13.878], [5.498, 1.942, 7.838], [8.232, 9.706, 13.832], [0.498, 10.245, 12.606], [3.533, 7.838, 10.005], [2.458, 6.768, 9.429], [2.243, 5.622, 10.543], [8.62, 5.064, 6.739], [3.021, 6.167, 8.045], [4.35, 1.7, 12.537], [9.793, 6.99, 11.324], [6.431, 9.162, 10.886], [9.712, 2.9, 11.367], [5.336, 8.32, 11.929], [0.545, 1.082, 13.426], [0.817, 0.148, 17.718], [2.45, 4.68, 5.836], [6.457, 4.384, 8.067], [3.416, 8.642, 6.3], [3.221, 0.674, 7.478], [8.281, 5.812, 9.328], [1.993, 8.897, 7.095], [6.089, 3.212, 7.016], [-0.238, 0.966, 14.856], [8.752, 9.887, 7.361], [2.376, 6.126, 6.53], [6.188, 8.374, 7.85], [5.011, 3.895, 6.013], [3.827, 1.618, 9.957], [3.722, 8.449, 11.484], [4.371, 0.771, 11.221], [9.232, 0.253, 6.061], [8.998, 5.733, 10.808], [7.498, 3.922, 12.694], [0.744, 7.982, 7.622], [3.233, 3.182, 7.831], [9.786, 8.64, 7.533], [1.067, 7.55, 9.144], [7.53, 5.58, 7.854], [8.826, 3.444, 6.64], [0.48, 1.343, 7.678], [0.002, 1.269, 6.119], [3.533, 9.895, 5.269], [9.984, 4.407, 10.892], [3.462, 3.5, 6.232], [7.404, 2.807, 6.168], [4.726, 8.61, 7.233], [8.807, 0.345, 8.68], [3.287, 2.171, 5.325], [3.362, 10.019, 11.504], [3.953, 1.818, 8.38], [1.909, 5.275, 13.206], [2.821, 0.724, 5.872], [2.643, 7.596, 12.398], [9.991, 2.781, 5.712], [7.84, 5.387, 12.026], [9.069, 2.975, 8.182], [7.66, 8.85, 15.009], [6.768, 6.92, 7.432], [9.789, 1.638, 8.739], [0.836, 6.633, 6.692], [2.795, 5.884, 12.034], [7.237, 9.408, 7.187], [5.834, 0.186, 10.889], [10.239, 1.855, 10.262], [4.05, 2.81, 14.906], [3.229, 7.18, 5.618], [1.272, 0.677, 5.358], [0.031, 2.51, 12.745], [8.092, 2.806, 11.653], [6.114, 8.521, 9.438], [2.228, 5.461, 15.826], [8.374, 5.281, 19.847], [0.531, 2.023, 19.378], [9.52, 5.386, 23.43], [1.462, 5.392, 23.47], [7.03, 3.644, 21.662], [1.939, 1.812, 17.899], [0.314, 0.136, 23.05], [8.684, 3.473, 17.745], [9.557, 3.635, 21.473], [1.464, 8.885, 23.47], [2.218, 9.007, 15.629], [4.264, 5.398, 23.411], [7.312, 1.78, 18.187], [2.895, 8.89, 21.935], [9.76, 3.619, 19.472], [1.841, 5.594, 17.778], [6.304, 4.945, 16.024], [4.266, 1.897, 23.413], [8.678, 0.255, 17.871], [9.556, 7.138, 21.474], [4.305, 7.142, 21.453], [0.368, 5.257, 19.211], [2.901, 3.743, 17.92], [8.148, 5.393, 21.958], [6.334, 9.262, 15.856], [8.147, 1.893, 21.957], [0.315, 7.138, 23.052], [7.033, 7.145, 21.662], [5.555, 0.146, 23.045], [4.264, 8.895, 23.409], [10.012, -0.007, 19.334], [0.316, 3.637, 23.052], [1.776, 0.138, 21.652], [4.304, 3.641, 21.457], [4.355, 7.547, 14.832], [5.382, 5.653, 19.073], [0.194, 6.842, 17.268], [5.557, 3.644, 23.045], [2.981, 5.492, 19.811], [3.504, 0.418, 17.46], [6.704, 5.395, 23.474], [8.407, 1.976, 19.89], [1.779, 3.641, 21.655], [9.52, 8.894, 23.429], [4.284, 0.016, 19.243], [5.913, 3.169, 18.538], [1.466, 1.887, 23.469], [7.17, 2.022, 16.174], [5.557, 7.145, 23.042], [5.084, 8.647, 18.117], [0.258, 8.682, 19.37], [4.122, 7.232, 19.278], [9.635, 7.066, 19.226], [3.353, 1.858, 19.71], [2.896, 1.89, 21.938], [6.707, 1.897, 23.48], [7.029, 0.147, 21.663], [4.253, 3.864, 19.362], [6.704, 8.896, 23.475], [2.895, 5.392, 21.937], [6.06, 3.317, 15.108], [1.776, 7.14, 21.65], [8.147, 8.896, 21.956], [8.287, 8.764, 19.785], [0.917, 2.77, 16.489], [7.619, 7.226, 14.581], [4.303, 0.143, 21.456], [9.524, 1.887, 23.426], [9.555, 0.134, 21.47], [9.402, 6.602, 15.76], [4.187, 9.198, 16.05], [0.032, 7.699, 14.523], [4.353, 5.753, 12.192], [8.801, 8.761, 16.219], [2.195, 7.173, 14.59], [1.604, 3.85, 14.746], [7.923, 9.007, 11.274], [7.267, 9.009, 17.914], [9.559, 8.701, 12.486], [0.267, 9.646, 15.949], [4.239, 0.136, 14.671], [8.014, 3.368, 14.147], [2.981, 7.139, 17.72], [10.004, 4.769, 15.261], [8.16, 6.857, 17.696], [5.734, 6.494, 13.557], [9.31, 2.766, 15.728], [5.98, 4.171, 13.238], [3.217, 8.956, 19.901], [6.185, 0.302, 18.844], [7.069, 5.071, 18.043]]}, "run_times": ["melt and quench of 2 cells with the learned potential PET-MAD, 64 runs (164 atoms): 2,031 to 5,452 s each on 4 vCPUs (AMD EPYC, Intel Xeon).", "r²SCAN relaxation in VASP, 128 runs (164 atoms): 2,058 to 8,592 s each on 16 vCPUs (AMD EPYC, Intel Xeon).", "HSE06 single point in VASP, 4 runs (164 atoms): 1,301 to 2,022 s each on 16 vCPUs (AMD EPYC, Intel Xeon)."]}